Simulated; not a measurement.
{"series": "Ir(acac)3* (acac is acetylacetonate, C5H7O2), on the clean faces of conductors", "what_changes": "the face", "about": "These values are gathered from the members' own records, and the series may have further members that aren't given here. A pair of members is compared in the methods that have both. The methods disagree on it if two put it in opposite orders, each by more than any stated margin, and it's otherwise too close to tell if one is within that margin. Signs are counted likewise. A percentage is null where the mean size is within the margin. Agreement between methods doesn't show that they're right.", "quantities": [{"quantity": "the energy of Ir(acac)3(g) → Ir(acac)3*, in eV", "methods_and_checks": ["Plane-wave PAW DFT. rev-vdW-DF2 made the structures and vibrations, from starts that learned potentials proposed, and r²SCAN+rVV10, optB88-vdW and RPBE are single points on those structures. optB88-vdW is close kin to rev-vdW-DF2, so their agreement shows little, and RPBE has no dispersion, so it binds large fragments too weakly. A star marks what is adsorbed. Each fragment is alone in its cell on a clean face, where a film that grows is crowded and rough. Energies are electronic, with no zero-point energy unless they say so. Against 9 binding energies of H, O and small molecules on Ru, Rh and Ir, derived from measurements, the mean absolute error was 0.33 eV (29% of the mean size) in rev-vdW-DF2, 0.49 (43%) in r²SCAN+rVV10, 0.33 (29%) in optB88-vdW and 0.29 (25%) in RPBE. In rev-vdW-DF2, all of them were too strong. RPBE's error is mostly that of NH₃ and two alkanes, which it binds too weakly or not at all. In rev-vdW-DF2, 7 differences between them of over 0.2 eV (0.61 on average) were 25% off, and 100% had the right sign. So rev-vdW-DF2 missed our pass mark (0.2 eV and 25%, with differences under 50% off and 85% right in sign). Trends between faces are barely tested. No measured case had a halogen, a precursor or a large ligand, or was on Mo or a compound. In all 26 whole reactions that were checked against tabulated enthalpies (of metal halides, carbonyls and RuO₄), all four methods put the way from the gaseous precursor to the film too far uphill, by a mean 1.6 to 1.9 eV a molecule (47% to 57% of the mean size). Their spread doesn't show this error, and how it's shared among the steps is unknown."], "members": [{"member": "Ir(100)", "rev-vdW-DF2": -3.12, "r²SCAN+rVV10": -3.92, "optB88-vdW": -3.13, "RPBE": 0.43}, {"member": "Ir(111)", "rev-vdW-DF2": -2.22, "r²SCAN+rVV10": -3.06, "optB88-vdW": -2.22, "RPBE": 1.53}, {"member": "Ir(211)", "rev-vdW-DF2": -3.22, "r²SCAN+rVV10": -3.99, "optB88-vdW": -3.32, "RPBE": -0.34}, {"member": "IrAl(110)", "rev-vdW-DF2": -1.66, "r²SCAN+rVV10": -2.28, "optB88-vdW": -1.63, "RPBE": 1.93}, {"member": "IrSi(011)", "rev-vdW-DF2": -1.97, "r²SCAN+rVV10": -2.53, "optB88-vdW": -2.11, "RPBE": 0.66}], "agreement": {"margin": 0.05, "all methods but RPBE": {"on_each_member's_sign": {"agree": 5, "disagree": 0}, "on_each_pair's_order": {"agree": 10, "disagree": 0}}, "all methods": {"on_each_member's_sign": {"agree": 1, "disagree": 4}, "on_each_pair's_order": {"agree": 9, "disagree": 1}}, "r²SCAN+rVV10 against rev-vdW-DF2": {"on_each_member's_sign": {"agree": 5, "disagree": 0}, "on_each_pair's_order": {"agree": 10, "disagree": 0}, "mean_difference": -0.718, "mean_absolute_difference_as_percent_of_the_mean_size": 29.5, "mean_absolute_difference_in_changes_between_members_as_percent_of_their_mean_size": 17.3}, "optB88-vdW against rev-vdW-DF2": {"on_each_member's_sign": {"agree": 5, "disagree": 0}, "on_each_pair's_order": {"agree": 10, "disagree": 0}, "mean_difference": -0.044, "mean_absolute_difference_as_percent_of_the_mean_size": 2.3, "mean_absolute_difference_in_changes_between_members_as_percent_of_their_mean_size": 10.3}, "RPBE against rev-vdW-DF2": {"on_each_member's_sign": {"agree": 1, "disagree": 4}, "on_each_pair's_order": {"agree": 9, "disagree": 1}, "mean_difference": 3.28, "mean_absolute_difference_as_percent_of_the_mean_size": 134.5, "mean_absolute_difference_in_changes_between_members_as_percent_of_their_mean_size": 69.1}}}]}